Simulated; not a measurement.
{"material": "amorphous SiO₂/largely crystalline HfO₂ with an oxide layer of 50% Ce and 50% Po", "family": "dipole layers between amorphous silica and largely crystalline hafnia", "design": {"dopant": "Ce", "codopant": "Po", "share": 50}, "added_cations_1e14_per_cm2": {"Ce": 3.63, "Po": 3.63}, "method": "Learned potentials made this structure. NEP89 quenched the two films, and PET-MAD relaxed them, and then, with every mass set to 25 u, melted the middle of the stack at 5000 K, held it at 3200 K for 4.5 ps, cooled it to 1400 K in 9 ps and then to 100 K, and relaxed it. r²SCAN at 500 eV (PAW, Γ point, dipole correction) then relaxed it for up to 12 steps, towards 0.12 eV/Å. Atoms tagged 0 stayed where the potentials put them, and those tagged 2 moved as one body. The undoped stacks' and crystalline oxides' values were calculated beforehand in the DFT code, with the same PAW files. A threshold shift is the vacuum step of a blank, which is the same stack with a layer of HfO₂, less this stack's.", "check_against_measurements": "This method missed its check: for six elements, differences between mean shifts were 0.32 V off, where 0.25 was allowed and predicting no change gives 0.44. That supports a large change's direction, and not its size. The other quantities are unchecked. No measured shift was compared for Ce. No measured shift was compared for Po.", "limits": "There is no silicon channel, gate metal or fixed charge, and the layer was put at the interface by hand. The potentials have no explicit long-range electrostatics. PET-MAD's energies favour large dipoles more than r²SCAN's do, so it probably exaggerates differences between layers. The slab's free faces can set its gap. The melt's height is fixed by an assumed volume for each oxide, which the added thickness mostly repeats.", "note": "This is one small glass. Its step scatters from glass to glass by 0.6 to 1.2 V, depending on the layer, so only the mean of many is a prediction. A state's shares are as the DFT code divides it among the atoms, and another division would give other shares.", "zero_of_the_shifts": "The blank only adds HfO₂ to HfO₂, which should shift nothing, yet its vacuum step lies 0.26 ± 0.05 V from that of the stack with no layer, for an unknown cause. So the zero of these shifts is unsure by about that much, and those from the blank were mostly more negative than the measured ones.", "threshold_shift_of_all_cells_V": {"mean": -0.741, "standard_error": 0.06, "cells": 122, "mean_from_the_stack_with_no_layer": -0.474}, "r2SCAN": {"vacuum_step_hafnia_less_silica_eV": -0.99, "slab_gap_eV": 1.573, "highest_filled_state_shares": {"Si": 0.01, "O": 0.79, "Hf": 0.01, "Po": 0.12, "Ce": 0.07}, "lowest_empty_state_shares": {"Si": 0.0, "O": 0.03, "Hf": 0.0, "Po": 0.0, "Ce": 0.96}, "threshold_shift_V": -0.538, "largest_force_left_eV_per_angstrom": 0.107, "dopants": {"Ce": {"effective_coordination_number": 4.47, "oxygen_bond_angstrom": 2.178, "share_of_its_oxygens_on_Si": 0.39, "share_of_its_oxygens_on_Hf": 0.44}, "Po": {"effective_coordination_number": 3.84, "oxygen_bond_angstrom": 2.095, "share_of_its_oxygens_on_Si": 0.31, "share_of_its_oxygens_on_Hf": 0.5}}, "Si_O_Si_bridges": 42, "oxygens_on_one_Si": 12, "O_O_bonds": 0}, "structure_from_the_learned_potentials": {"cell_angstrom": [10.5, 10.5, 30.0], "elements": "Si O O O O O O O O O Si O Si O O Si Si Si O O O O Si O O O O O Si O O Si O O O Si Si O O O O O O O O Si O Si O O Si Si Si O Si Si Si Si O O Si O O Si O O O Si O O Si O O O Hf Hf Hf O O Hf Hf O O O O Hf O O O Hf O O Hf O O O Hf O O Hf Hf Hf O Hf O O O O Hf O Hf O O O Hf Hf O O O O Hf O Hf O Hf O O O O Hf O O O O O O O Hf O O O O Hf Hf O O O Po O Ce O O O O O O O O O Ce O Po Ce O O Ce Po Po", "tags": "101111111000101100001001001001001111110001001000101111111000110011000111211211111111222211121212121221211221222221112122212122121222112111211222111111111111111111111111", "positions_angstrom": [[6.766, 4.474, 11.878], [1.604, 3.578, 8.834], [9.08, 1.541, 9.902], [10.184, 3.764, 10.623], [9.011, 4.022, 14.381], [8.057, 9.692, 10.026], [6.918, 0.428, 12.19], [5.772, 4.76, 10.629], [5.507, 9.294, 10.73], [5.848, 6.997, 9.197], [1.526, 3.075, 7.301], [8.261, 9.441, 5.57], [9.532, 2.502, 14.102], [1.726, 1.472, 7.236], [9.829, 7.174, 12.019], [0.635, 7.668, 11.258], [8.939, 3.014, 6.216], [4.393, 4.19, 7.243], [9.164, 0.213, 7.693], [5.529, 4.785, 6.185], [3.66, 0.678, 10.574], [5.599, 0.946, 6.399], [9.341, 0.075, 6.075], [0.043, 9.219, 15.057], [7.541, 5.536, 7.754], [2.897, 3.779, 6.638], [4.035, 2.054, 12.734], [0.413, 10.182, 5.814], [8.28, 0.438, 9.014], [3.608, 5.612, 13.268], [4.138, 5.215, 8.476], [7.196, 8.347, 6.202], [1.004, 7.173, 9.708], [1.815, 6.897, 15.252], [0.694, 9.248, 10.773], [9.132, 2.622, 11.095], [1.577, 8.714, 9.466], [6.173, 4.04, 13.316], [1.435, 9.415, 8.054], [3.192, 10.084, 6.165], [8.231, 4.339, 5.513], [9.637, 2.094, 12.535], [5.116, 2.912, 7.939], [6.744, 0.899, 8.728], [8.355, 6.809, 9.962], [7.1, 5.345, 6.195], [7.702, 2.66, 7.24], [7.386, 6.855, 8.698], [3.105, 8.697, 9.921], [7.171, 6.848, 5.514], [1.294, 3.595, 10.44], [4.896, 5.825, 9.77], [2.899, 1.288, 11.875], [7.643, 3.221, 11.328], [4.232, 9.833, 9.941], [8.292, 7.037, 11.563], [6.989, 9.635, 11.262], [1.708, 10.411, 6.797], [7.702, 8.119, 7.732], [9.097, 1.572, 5.424], [9.444, 8.198, 15.678], [0.3, 4.856, 16.482], [4.488, 10.1, 8.394], [6.295, 1.896, 7.537], [1.828, 7.232, 12.277], [1.779, 2.254, 11.198], [5.653, 8.899, 6.22], [4.717, 10.113, 6.785], [10.487, 3.394, 6.727], [1.975, 4.814, 11.249], [2.862, 5.988, 11.923], [3.89, 6.476, 10.805], [4.624, 5.799, 24.575], [2.688, 4.191, 15.284], [4.904, 5.713, 18.747], [6.062, 9.302, 23.049], [10.265, 2.472, 19.251], [5.719, 0.535, 15.079], [2.557, 0.908, 15.723], [7.421, 0.573, 20.45], [2.451, 7.371, 20.406], [3.877, 0.558, 18.851], [6.186, 2.31, 20.937], [6.205, 7.415, 18.963], [2.182, 5.801, 24.524], [0.812, 2.302, 23.043], [9.874, 9.301, 24.575], [4.948, 0.552, 22.758], [3.692, 5.705, 20.463], [4.862, 2.327, 19.267], [8.581, 9.541, 19.93], [10.197, 7.552, 22.761], [4.877, 9.118, 18.916], [4.949, 7.55, 22.762], [6.677, 5.782, 20.94], [10.198, 4.052, 22.759], [10.09, 5.757, 18.261], [2.182, 2.302, 24.517], [9.12, 4.316, 19.384], [8.728, 4.05, 24.152], [6.065, 2.301, 23.054], [7.51, 3.962, 20.447], [9.874, 5.801, 24.575], [7.501, 7.633, 20.42], [0.926, 0.653, 18.974], [4.948, 4.05, 22.761], [2.224, 0.549, 22.562], [9.944, 7.726, 17.153], [0.813, 5.802, 23.049], [2.182, 9.305, 24.522], [3.476, 4.049, 24.15], [7.433, 2.304, 24.531], [7.476, 4.047, 22.568], [6.471, 0.96, 18.735], [2.342, 4.089, 20.395], [3.756, 6.165, 15.17], [7.476, 0.556, 22.568], [6.179, 4.022, 18.973], [7.475, 7.551, 22.567], [4.623, 9.3, 24.573], [3.476, 0.549, 24.147], [0.99, 4.062, 18.828], [6.062, 5.8, 23.051], [9.164, 7.031, 19.626], [3.477, 7.55, 24.151], [7.433, 9.304, 24.522], [6.186, 9.356, 20.808], [2.226, 4.053, 22.563], [0.989, 9.212, 20.864], [8.727, 7.55, 24.151], [9.876, 2.3, 24.572], [10.197, 0.55, 22.757], [9.297, 6.794, 14.811], [4.798, 5.525, 16.8], [4.623, 2.298, 24.576], [3.651, 3.848, 18.699], [9.314, 1.884, 17.552], [2.416, 0.501, 20.392], [7.433, 5.802, 24.524], [8.722, 2.097, 20.491], [1.179, 5.748, 20.998], [2.225, 7.551, 22.567], [0.813, 9.301, 23.047], [8.728, 0.551, 24.152], [3.469, 9.22, 20.511], [7.459, 8.31, 12.086], [5.892, 6.631, 14.833], [5.958, 8.804, 15.08], [8.025, 8.95, 15.828], [10.421, 9.008, 18.951], [2.266, 0.109, 12.801], [8.451, 1.431, 14.672], [6.678, 2.906, 16.104], [5.473, 9.155, 16.992], [3.496, 2.277, 20.726], [1.135, 7.23, 18.878], [7.685, 5.739, 12.25], [3.848, 8.276, 14.953], [3.72, 7.51, 18.669], [5.99, 1.846, 13.529], [0.546, 2.421, 14.687], [0.444, 5.495, 14.586], [7.217, 5.051, 15.624], [1.002, 2.375, 20.92], [8.262, 5.571, 17.208], [2.086, 9.619, 14.642], [1.78, 2.728, 16.313], [7.612, 1.178, 16.608]]}, "structure_after_r2SCAN": {"cell_angstrom": [10.5, 10.5, 30.0], "elements": "Si O O O O O O O O O Si O Si O O Si Si Si O O O O Si O O O O O Si O O Si O O O Si Si O O O O O O O O Si O Si O O Si Si Si O Si Si Si Si O O Si O O Si O O O Si O O Si O O O Hf Hf Hf O O Hf Hf O O O O Hf O O O Hf O O Hf O O O Hf O O Hf Hf Hf O Hf O O O O Hf O Hf O O O Hf Hf O O O O Hf O Hf O Hf O O O O Hf O O O O O O O Hf O O O O Hf Hf O O O Po O Ce O O O O O O O O O Ce O Po Ce O O Ce Po Po", "tags": "101111111000101100001001001001001111110001001000101111111000110011000111211211111111222211121212121221211221222221112122212122121222112111211222111111111111111111111111", "positions_angstrom": [[6.75, 4.393, 11.844], [1.604, 3.578, 8.834], [9.111, 1.536, 9.859], [10.205, 3.717, 10.692], [8.871, 3.694, 14.375], [8.061, 9.688, 10.025], [6.841, 0.398, 12.144], [5.778, 4.706, 10.584], [5.513, 9.207, 10.694], [5.848, 6.997, 9.197], [1.526, 3.075, 7.301], [8.261, 9.441, 5.57], [9.408, 2.183, 14.09], [1.726, 1.472, 7.236], [9.818, 7.105, 12.006], [0.621, 7.59, 11.223], [8.939, 3.014, 6.216], [4.393, 4.19, 7.243], [9.164, 0.213, 7.693], [5.529, 4.785, 6.185], [3.652, 0.564, 10.638], [5.599, 0.946, 6.399], [9.341, 0.075, 6.075], [-0.08, 8.938, 15.095], [7.541, 5.536, 7.754], [2.897, 3.779, 6.638], [3.888, 1.978, 12.798], [0.413, 10.182, 5.814], [8.28, 0.438, 9.014], [3.534, 5.464, 13.268], [4.138, 5.215, 8.476], [7.196, 8.347, 6.202], [0.987, 7.116, 9.667], [1.631, 6.603, 15.286], [0.699, 9.175, 10.763], [9.141, 2.56, 11.096], [1.572, 8.658, 9.44], [6.114, 3.889, 13.24], [1.435, 9.415, 8.054], [3.192, 10.084, 6.165], [8.231, 4.339, 5.513], [9.58, 1.898, 12.499], [5.116, 2.912, 7.939], [6.744, 0.899, 8.728], [8.344, 6.786, 9.97], [7.1, 5.345, 6.195], [7.702, 2.66, 7.24], [7.386, 6.855, 8.698], [3.11, 8.615, 9.865], [7.171, 6.848, 5.514], [1.297, 3.522, 10.432], [4.908, 5.809, 9.768], [2.819, 1.179, 11.89], [7.676, 3.204, 11.274], [4.23, 9.76, 9.927], [8.269, 6.983, 11.575], [6.978, 9.596, 11.245], [1.708, 10.411, 6.797], [7.702, 8.119, 7.732], [9.097, 1.572, 5.424], [9.269, 7.921, 15.63], [0.155, 4.49, 16.464], [4.488, 10.1, 8.394], [6.295, 1.896, 7.537], [1.808, 7.137, 12.243], [1.738, 2.145, 11.149], [5.653, 8.899, 6.22], [4.717, 10.113, 6.785], [10.487, 3.394, 6.727], [2.015, 4.729, 11.208], [2.855, 5.906, 11.91], [3.928, 6.436, 10.853], [4.312, 5.075, 24.501], [2.461, 3.948, 15.154], [4.648, 5.012, 18.659], [5.751, 8.578, 22.974], [9.972, 1.785, 19.21], [5.558, 0.145, 14.953], [2.507, 0.674, 15.752], [7.08, -0.117, 20.362], [2.155, 6.653, 20.323], [3.612, -0.17, 18.802], [5.856, 1.602, 20.86], [5.923, 6.709, 18.869], [1.871, 5.077, 24.45], [0.501, 1.577, 22.969], [9.563, 8.577, 24.501], [4.636, -0.172, 22.683], [3.394, 4.985, 20.353], [4.572, 1.62, 19.154], [8.24, 8.849, 19.885], [9.885, 6.827, 22.686], [4.58, 8.398, 18.856], [4.638, 6.826, 22.688], [6.357, 5.072, 20.845], [9.887, 3.328, 22.685], [9.836, 5.095, 18.309], [1.871, 1.577, 24.442], [8.862, 3.646, 19.417], [8.417, 3.325, 24.078], [5.754, 1.577, 22.979], [7.199, 3.251, 20.382], [9.563, 5.076, 24.501], [7.189, 6.941, 20.352], [0.643, -0.018, 18.913], [4.637, 3.326, 22.687], [1.912, -0.176, 22.487], [9.624, 7.359, 17.11], [0.502, 5.078, 22.975], [1.871, 8.58, 24.448], [3.164, 3.324, 24.075], [7.122, 1.579, 24.457], [7.165, 3.322, 22.494], [6.238, 0.372, 18.618], [2.055, 3.378, 20.322], [3.582, 5.87, 15.186], [7.164, -0.168, 22.494], [5.896, 3.315, 18.882], [7.164, 6.826, 22.493], [4.312, 8.576, 24.498], [3.165, -0.175, 24.073], [0.71, 3.346, 18.736], [5.751, 5.075, 22.977], [8.886, 6.386, 19.598], [3.166, 6.825, 24.076], [7.121, 8.58, 24.448], [5.85, 8.648, 20.713], [1.914, 3.328, 22.488], [0.708, 8.53, 20.816], [8.416, 6.826, 24.077], [9.565, 1.575, 24.498], [9.885, -0.174, 22.683], [9.138, 6.515, 14.759], [4.6, 4.955, 16.706], [4.312, 1.574, 24.501], [3.35, 3.136, 18.532], [9.099, 1.378, 17.431], [2.13, -0.198, 20.33], [7.122, 5.078, 24.45], [8.405, 1.376, 20.394], [0.866, 5.019, 20.896], [1.914, 6.826, 22.492], [0.501, 8.577, 22.973], [8.417, -0.174, 24.077], [3.158, 8.494, 20.428], [7.46, 8.278, 12.087], [5.708, 6.312, 14.902], [5.751, 8.459, 15.033], [7.863, 8.723, 15.696], [10.117, 8.372, 18.938], [2.177, -0.001, 12.807], [8.314, 1.083, 14.589], [6.498, 2.526, 15.9], [5.304, 8.626, 16.967], [3.206, 1.59, 20.62], [0.845, 6.55, 18.803], [7.624, 5.691, 12.255], [3.653, 8.019, 14.88], [3.43, 6.802, 18.556], [5.837, 1.687, 13.56], [0.384, 2.026, 14.749], [0.299, 5.235, 14.61], [7.063, 4.696, 15.532], [0.714, 1.67, 20.854], [8.087, 5.03, 17.208], [1.951, 9.452, 14.635], [1.659, 2.5, 16.297], [7.408, 0.762, 16.458]]}, "run_times": ["melt and quench of 2 cells with the learned potential PET-MAD, 64 runs (168 atoms): 2,161 to 6,933 s each on 4 vCPUs (AMD EPYC, Intel Xeon).", "r²SCAN relaxation, 127 runs (168 atoms): 713 to 6,654 s each on 16 vCPUs (AMD EPYC, Intel Xeon).", "HSE06 single point, 4 runs (168 atoms): 959 to 1,657 s each on 16 vCPUs (AMD EPYC, Intel Xeon).", "r²SCAN relaxation, with no result as it passed its time limit: 21,604 s on 16 vCPUs (Intel Xeon)."]}